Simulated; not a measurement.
{"formula": "SrAlF5", "space_group": "C2/c", "property": "refractive index and optical absorption", "method": {"name": "r²SCAN by independent particles, moved to HSE06's gap, without excitons, local fields, phonons or spin–orbit coupling", "program": "dft", "known_error": "In our tests on 54 crystals with direct gaps over 1.2 eV, it missed the refractive index measured below the gap by 3% on average, while Abbe numbers were about a quarter too high, and absorption near the edge was often only half the measured."}, "notes": ["The onsets rest on HSE06's gap, which is too narrow in such halides, and leave out excitons, which lower a real edge and so take back part of that error. In our tests on five, that gap lay from 1.5 eV under the measured edge of absorption to 0.3 above it.", "The remaining notes are on the crystal's structure and ground state.", "The gap of a halide in r²SCAN is typically 25 to 35% too narrow, by our tests."], "structure": {"cell": {"a": 9.061, "b": 6.585, "c": 7.521, "beta": 114.7}, "sites": [["Sr", "4e", 0, 0.4537, 0.25], ["Al", "4a", 0, 0, 0], ["F", "4e", 0, 0.0534, 0.25], ["F", "8f", 0.0131, 0.2714, 0.9728], ["F", "8f", 0.2126, 0.0185, 0.6091]], "relaxed_in": "r²SCAN", "starting_structure": "a calculated one from the Alexandria database"}, "values": {"refractive_index_at_long_wavelengths": 1.38, "electronic_permittivity": 1.9, "refractive_index_at_589_nm": 1.38, "birefringence_at_long_wavelengths": 0.007, "birefringence_at_589_nm": 0.007, "abbe_number": 120, "onset_of_direct_absorption_at_1_per_μm_eV": 9.67, "onset_above_band_gap_eV": 0.37, "onset_of_direct_absorption_at_10_per_μm_eV": 10.52, "direct_absorption_at_589_nm_per_μm": 0, "efficiency_of_an_ideal_solar_cell_0.5_μm_thick_by_direct_absorption_percent": 0.0}, "ground_state": {"method": "r²SCAN", "program": "dft", "energy_above_hull_meV_per_atom": 46, "magnetic_order": "none"}, "notes_on_the_results": {"notes": ["Every transition is moved up by 1.42 eV, which makes the least direct gap 9.30 eV, as in HSE06. That is also its band gap.", "The transition across r²SCAN's least direct gap, at Γ, is forbidden or nearly so: its Kane energy 2|p|²/m is under 0.01 eV. The first transition at that point whose mean Kane energy is 1 eV or more lies 0.34 eV higher.", "Direct absorption that is under 1 per μm, but can still matter in a thick piece, begins at the least direct gap of 9.30 eV.", "Some polarisation reaches 1 per μm at 9.66 eV, and at 10.10 eV all of them do, a spread of 0.44 eV. The first polarisation lies along c and the last perpendicular to the bc plane, 89° apart.", "Up to 16 eV, the mean ε₂, smoothed by 0.1 eV, has peaks of 1.6 at 13.6 eV and 1.6 at 15.5 eV.", "The remaining notes are on the crystal's structure and ground state.", "The crystal lies 46 meV per atom above another structure of this formula, a measured one (COD 1545625) in space group P2_1/c."]}, "run_times": {"this_property": ["HSE06 single point with band energies (14 atoms, 30 k-points, bands at 5 k-points): 9 s on 16 vCPUs (Intel Xeon).", "r²SCAN single point with independent-particle optics (14 atoms, 84 k-points, 42-point k-mesh for the optics, 111 bands, k·p interpolation between the k-points): 88 s on 4 vCPUs (Intel Xeon).", "r²SCAN single point with independent-particle optics (14 atoms, 84 k-points, 1 k-point for the optics, 46 empty bands): 26 s on 4 vCPUs (Intel Xeon).", "Together these used 10 vCPU-minutes."]}}